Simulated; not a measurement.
{"formula": "RbH", "space_group": "Fm-3m", "property": "lattice thermal conductivity", "of": {"temperature_K": 300}, "method": {"name": "the phonons' Boltzmann equation with three-phonon, four-phonon and isotope scattering, and wave-like tunnelling between branches, on forces from r²SCAN+rVV10", "program": "The DFT code, phono3py 4.13 and FourPhonon 1.3, with our own scripts for the force constants", "known_error": "In our tests near 300 K, some in PBEsol, crystals that were too anharmonic for this method or had imaginary modes came out at 0.3 to 4 times the measured value."}, "notes": ["Wavevectors q are in the reciprocal axes of the conventional cell.", "The remaining notes are on the crystal's structure and ground state.", "The gap in r²SCAN+rVV10 is typically 20 to 30% too narrow, by our tests."], "caution": "Some of these results are doubtful; see the notes after them.", "values": {"conductivity_W_per_m_K": null}, "structure": {"cell": {"a": 5.948}, "sites": [["Rb", "4a", 0, 0, 0], ["H", "4b", 0.5, 0.5, 0.5]], "relaxed_in": "r²SCAN+rVV10", "starting_structure": "a measured one, of the deuterated compound, from the Crystallography Open Database"}, "ground_state": {"method": "r²SCAN+rVV10", "program": "dft", "energy_above_hull_meV_per_atom": 0, "magnetic_order": "none"}, "notes_on_the_results": {"notes": ["The conductivity isn't settled, since at 300 K the calculated widths of its phonons are on average 8.4% of their frequencies, and we trust this perturbation theory only up to 8%. The fitted force constants give no imaginary phonon.", "The solution itself came to 4.60 W/(m K), as a mean over directions. That and the figures below may be far off, and count as no values. In our tests, crystals that were too anharmonic mostly came out at 0.4 to 0.9 times their measured conductivities, but CuI at 4 times. The force constants were fitted to the forces in 72 randomly displaced supercells, with Born charges found by perturbation theory with r²SCAN.", "The heat capacity is 1.21 MJ/(m³ K). In displacements as large as classical thermal motion's, the cubic forces are 28% of the harmonic ones. The strongest bonds set that figure, which says little of a loosely held atom. Over all the modes, most of which carry little heat, the phonons' widths are on average 8.4% of their frequencies. Four-phonon collisions make 33% of the scattering of those that carry the heat.", "Half of the heat is carried by phonons below 51 cm⁻¹, and nine tenths below 74, in a spectrum that reaches 765 and whose widest gap runs from 93 to 469. Half is carried by free paths of over 26 nm, in modes that hold 7.0% of the heat capacity. Half is carried by phonons that are faster than 1.4 km/s, and half by those that live longer than 15 ps. These medians follow whichever modes still carry the heat, so more scattering can raise them.", "By frequency, in steps of 10 cm⁻¹ from zero, the shares of the heat are 3, 9, 7, 11, 17, 20, 18, 9 and 4%, with 2% above 90. By branch, counted from the lowest at each wavevector, they are 29, 39, 30, 0, 1 and 2%.", "These are the 8 modes with the largest shares of the heat on this mesh of 9,261 wavevectors, each with its number of equivalent wavevectors, its frequency, speed and lifetime, and their joint share: branch 3 at q = (1/21, 1/21, 1/21), ×8, 13 cm⁻¹, 2.8 km/s, 130 ps, 2.8%; branch 1 at q = (4/21, 2/21, 0), ×24, 19 cm⁻¹, 1.5 km/s, 130 ps, 1.6%; branch 1 at q = (2/21, 2/21, 0), ×12, 12 cm⁻¹, 1.6 km/s, 190 ps, 1.5%; branch 1 at q = (2/21, 0, 0), ×6, 8 cm⁻¹, 1.5 km/s, 320 ps, 1.4%; branch 2 at q = (2/21, 0, 0), ×6, 8 cm⁻¹, 1.5 km/s, 320 ps, 1.4%; branch 3 at q = (5/21, 1/7, 1/21), ×48, 45 cm⁻¹, 2.6 km/s, 13 ps, 1.1%; branch 1 at q = (1/3, 5/21, 1/21), ×48, 36 cm⁻¹, 1.5 km/s, 34 ps, 0.9%; branch 1 at q = (8/21, 2/7, 0), ×24, 42 cm⁻¹, 1.5 km/s, 66 ps, 0.8%. The modes nearest Γ also stand for the longer waves that the mesh misses, so their shares, and those of the lowest frequencies, depend on the mesh. The four-phonon rates are sampled at random, so the lifetime and share of a mode that is scattered mostly that way can be far off.", "It would be 90% higher without four-phonon scattering, 2% higher with one isotope of each element, and 10% lower by relaxation times, which treat every collision as resisting the flow. The rise without four-phonon scattering is more than those collisions' share suggests, partly since it rests on modes with little other scattering, which are sampled coarsely. Tunnelling between modes gives 3% of it, or 0.14 W/(m K), which is left out of the shares of the heat above. Our own correction for the longest sound waves, which phono3py's mesh samples poorly, gives 3% of the conductivity. In grains of 100 nm, whose walls scatter every phonon, it is 3.40 W/(m K), or 74% as much. Of the heat in those grains, tunnelling aside, half is carried below 55 cm⁻¹ and nine tenths below 77, and the lowest three branches carry 97%. Tunnelling isn't calculated again for the mean values without four-phonon scattering, with one isotope of each element and in grains, but is held at 0.14 W/(m K).", "By the fitted force constants, the lowest optical mode at Γ is 469 cm⁻¹, with 99% of its kinetic energy on H; and the lowest mode of the waves that double the cell, at X, is 50 cm⁻¹, moving the atoms mostly across the wavevector, with 99% of its kinetic energy on Rb.", "At 300 K its phonons are strongly damped. Heat then also shifts their frequencies, which is left out, and can change the value by a third or more. Hydrogen's zero-point motion is large, and its effect on the force constants is left out. In our test, r²SCAN gave LiH 1.5 times its measured conductivity, and NaH 3 times a pressed pellet's.", "A separate calculation of its harmonic spectrum, by frozen waves, found no imaginary mode at its own wavevectors.", "The remaining notes are on the crystal's structure and ground state.", "Learned potentials relaxed some other structures of this formula and put them higher, and DFT didn't calculate them, so one may still be lower."]}, "run_times": {"this_property": ["Drawing of randomly displaced supercells: 1 s on 4 vCPUs (AMD EPYC).", "r²SCAN+rVV10 single point, 36 runs: from 5 s (28 atoms, 9 k-points) to 15 s (30 atoms, 3×3×3 k-mesh) on 16 vCPUs (AMD EPYC), summing to 4.7 min.", "r²SCAN+rVV10 single point, 40 runs: from 8 s (16 atoms, 12 k-points) to 15 s (24 atoms, 12 k-points) on 4 vCPUs (AMD EPYC), summing to 8.0 min.", "r²SCAN DFPT permittivity and Born charges with their ground state (2 atoms, 6×6×6 k-mesh, further k-points of its own for the field's response): 5 s on 4 vCPUs (AMD EPYC).", "phono3py and FourPhonon, phonon Boltzmann transport with three-phonon scattering and randomly sampled four-phonon processes, after a fit of force constants to given forces (2 atoms, 9,261 three-phonon q-points): 87 s on 16 vCPUs (Intel Xeon).", "Together these used 2.2 vCPU-hours."]}}